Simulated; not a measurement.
{"molecule": "Rh(CO)(NO)", "what": "How carbonyl(nitrosyl)rhodium ionises, takes up an electron and breaks into ions, in the gas", "formula": "CNO2Rh", "ligands": {"CO": "carbonyl", "NO": "nitrosyl"}, "about": "Each species is calculated as one molecule in vacuum, in its lowest form found. Molecules are chosen to fill series, and some have never been made.", "series": ["The ions of M(CO)(NO), in the gas", "The ions of Rh(CO)L (L neutral), in the gas", "The ions of Rh(CO)ₙ(NO), in the gas", "Ions by the loss of CO from M(CO)(NO), in the gas", "Ions by the loss of CO from Rh(CO)L (L neutral), in the gas", "Ions by the loss of CO from Rh(CO)ₙ(NO), in the gas", "Ions by the loss of NO from M(CO)(NO), in the gas", "Ions by the loss of L from Rh(CO)L (L neutral), in the gas", "Ions by the loss of NO from Rh(CO)ₙ(NO), in the gas"], "method": {"program": "PySCF 2.15.1, with density fitting. Our own code converges most of its orbitals, by direct minimisation, moves the atoms, and does some of its sums in a faster order.", "structures": "Relaxed in ωB97X-D3(BJ) and def2-TZVP (def2-SVP on C and H past 12 atoms), with core potentials beyond Kr, and with diffuse s and p functions for an anion. Differences of its forces gave the harmonic vibrations. Hirshfeld's charges and spins rest on spherical, spin-restricted Hartree–Fock atoms in their ground configurations, with fractional fillings.", "search": "A neutral's shapes, conformers and spins were searched with the learned potential OrbMol-v2, and then with DFT. Each ion was relaxed in its likely spins, first in def2-SVP, from the neutral's structure, from forms that the potential proposed and, with up to 8 atoms, from stretched and bent ones. It's the lowest form that any start reached, even if its bonds changed. Other isomers weren't searched for, and may lie lower.", "energies": "Differences of single points on those structures, with all electrons and scalar relativity (X2C), in x2c-TZVPPall with diffuse s, p and d functions (on H, x2c-TZVPall with a diffuse s). Each electronic state is the lowest found in ωB97X-D3(BJ), and the other methods start from it. Open shells are unrestricted, and so is a singlet where that was found to lower it. The main method is ωB97M-V, whose VV10 term is added after convergence, and B2GP-PLYP is a double hybrid. Each species has the spin that is lowest in ωB97M-V, unless all three other functionals put another lower. PBE0, and r²SCAN more so, tend to spread a hole or an extra electron too widely, which makes such ions too stable. An anion counts only if it holds its electron, in ωB97M-V and at its own structure, since the energy of one that doesn't depends on the basis.", "CCSD(T)": "On BHandHLYP's determinant of the same state, in x2c-QZVPPall with diffuse s to f functions (on H, x2c-TZVPPall with diffuse s and p). The empty orbitals are cut to the natural ones with fillings over about 10⁻⁴, and MP2 adds the rest. The valence is correlated, with the outer core of groups 1 to 12 and the filled d shell of groups 13 and 14. It isn't extrapolated to a complete basis.", "shared_terms": "Every method's value includes the same spin–orbit shift, from two-component X2C with Boettger's screening, in a split-valence basis, with 30% exact and 70% non-collinear Slater exchange, whose spin part is scaled where a transition metal's spin would otherwise change. In tests that scaling itself lowered a state by up to 0.14 eV (2% of an ionisation energy), and which states had it isn't recorded. The shift can also miss much of a degenerate level's lowering, which matters most in small radicals of heavy metals. Adiabatic values and thresholds are for 0 K, with the same unscaled zero-point energies. Vertical ones have none. An affinity is positive where the anion lies below the neutral.", "neutrals_whose_search_was_refined_in_PBE0-D3(BJ)_in_dft": ["CO", "NO"]}, "checks_against_measurements": ["On 24 measured vertical ionisation energies of transition metals' compounds (d⁰ and d¹⁰ halides and oxides, metallocenes and two carbonyls), ωB97M-V is off by a mean of 0.22 eV (2.3%), which passes the limit of 5% that was set beforehand, as do its trends. It had no case like this one, so this counts as unchecked.", "On 23 measured adiabatic ionisation energies of transition metals' compounds (small oxides, carbonyls, Cp compounds and three monofluorides), ωB97M-V is off by a mean of 0.22 eV (2.9%), which passes the limit of 5% that was set beforehand, as do its trends. It had no case like this one, so this counts as unchecked.", "On 36 measured adiabatic electron affinities of transition metals' compounds (mostly oxides and carbonyls, with only two halides), ωB97M-V is off by a mean of 0.20 eV (9.8%), which passes the limit of 12% that was set beforehand, as do its trends. It had no case like this one, so this counts as unchecked.", "On 14 measured vertical detachment energies (two thirds of them of metal halides' closed-shell anions), ωB97M-V is off by a mean of 0.13 eV (2.7%), but that is too few to judge. It gave no value for 1 more. Its mean signed error is -2.0%, and its largest is 0.22 eV. Its differences between related molecules are 17% off, and 5 of the 5 that are clearly not zero have the right sign. The other methods' mean errors are PBE0-D3(BJ) 11.1% on 14, r²SCAN-D4 15.0% on 14, B2GP-PLYP-D3(BJ) 5.4% on 14, CCSD(T) 1.2% on 14.", "On 16 measured thresholds of dissociative ionisation (of halomethanes, three hydrides and three carbonyls), ωB97M-V is off by a mean of 0.25 eV (2.1%), which passes the limit of 3% that was set beforehand, as do its trends. It had no case like this one, so this counts as unchecked.", "Vertical affinities and the other thresholds have no check of their own."], "check_of_the_search": "120 of these molecules, of up to 25 atoms, were drawn at random and calculated again from other starts, with twice the search. Of 63 main-group ones, 59 kept their ionisation energies and adiabatic affinity within 0.05 eV (about 0.5% of an ionisation energy), and in 1 a value changed by over 0.2 eV or only one search found the ion. Of 57 with a transition metal, 54 kept their ionisation energies and adiabatic affinity within 0.05 eV (about 0.5% of an ionisation energy), and in none a value changed by over 0.2 eV or only one search found the ion.", "check_in_a_second_code": "Psi4 1.11 repeated ωB97M-V's single points for 56 small molecules drawn at random, from its own first guess and with no search for the electronic state. Of 99 adiabatic ionisation energies and affinities, 88 agree within 0.02 eV (about 0.2% of an ionisation energy, or 1% of an affinity), and 9 differ by over 0.1 eV. In 8 of those Psi4's total energies are the higher, as they would be if it stopped in a higher state. The median difference is 0.3 meV. ", "doubts": ["Some of these results are doubtful; see the notes after them."], "ionisation": {"vertical_ionisation_energy": {"eV": {"ωB97M-V": 8.45, "PBE0-D3(BJ)": 8.59, "r²SCAN-D4": 8.69, "B2GP-PLYP-D3(BJ)": 9.04, "CCSD(T)": 8.82}, "agreement": "They agree on its sign, and span 0.59 eV (7% of ωB97M-V's).", "of_which_eV": {"spin–orbit": -0.01}}, "adiabatic_ionisation_energy": {"eV": {"ωB97M-V": 8.1, "PBE0-D3(BJ)": 8.33, "r²SCAN-D4": 8.51, "B2GP-PLYP-D3(BJ)": 9.43, "CCSD(T)": 8.68}, "agreement": "They agree on its sign, and span 1.33 eV (16% of ωB97M-V's).", "of_which_eV": {"zero-point": -0.02, "spin–orbit": -0.02}}, "the_ion's_relaxation_from_the_neutral's_structure_in_ωB97M-V_eV": -0.33, "the_orbital_that_is_emptied_in_ωB97M-V": {"percent_on": {"Rh 4d": 76, "Rh 5s": 11}, "rms_radius_Å": 1.3, "without_that_electron_it_is_a": "doublet"}}, "attachment": {"vertical_electron_affinity": {"eV": {"ωB97M-V": 0.74, "PBE0-D3(BJ)": 0.82, "r²SCAN-D4": 0.84, "B2GP-PLYP-D3(BJ)": 0.19, "CCSD(T)": 0.58}, "agreement": "They agree on its sign, and span 0.65 eV (88% of ωB97M-V's).", "of_which_eV": {"spin–orbit": 0.01}}, "adiabatic_electron_affinity": {"eV": {"ωB97M-V": 1.16, "PBE0-D3(BJ)": 1.23, "r²SCAN-D4": 1.29, "B2GP-PLYP-D3(BJ)": 0.42, "CCSD(T)": 0.96}, "agreement": "They agree on its sign, and span 0.87 eV (75% of ωB97M-V's).", "of_which_eV": {"zero-point": 0.05, "spin–orbit": 0.01}}, "anion's_vertical_detachment_energy": {"eV": {"ωB97M-V": 1.66, "PBE0-D3(BJ)": 1.68, "r²SCAN-D4": 1.58, "B2GP-PLYP-D3(BJ)": 2.0, "CCSD(T)": 1.56}, "agreement": "They agree on its sign, and span 0.44 eV (27% of ωB97M-V's).", "of_which_eV": {"spin–orbit": 0.01}}, "the_ion's_relaxation_from_the_neutral's_structure_in_ωB97M-V_eV": -0.36, "the_extra_electron's_orbital_in_the_relaxed_anion_in_ωB97M-V": {"percent_on": {"N 2p": 36, "Rh 4d": 32, "O 2p": 19, "C 2p": 8, "beyond the free atoms' filled and partly filled shells": 5}, "rms_radius_Å": 1.9, "note": "One of the two states is a broken-symmetry singlet, which can make this orbital too local.", "without_that_electron_it_is_a": "singlet"}}, "breaking": {"a_threshold_is": "The least energy that an electron has to bring, for two parts at rest in their lowest forms. An ion can appear later than that, since no barrier or rate of breaking is calculated, and attachment happens only at the molecule's resonances, which aren't calculated either. A negative threshold means that the step gives out energy. To break a bond into neutrals or an ion pair, an electron usually has to excite the molecule first, which can take several eV more than the energy given. Only the breaks that are listed were calculated, and another, such as one within a ligand or the loss of H2 or HX, may need less.", "breaks": [{"parts": [{"species": "Rh(NO)", "name": "nitrosylrhodium", "spins": {"Rh(NO)": "singlet", "Rh(NO)⁺": "doublet", "Rh(NO)⁻": "doublet"}, "in_ωB97M-V_eV": {"adiabatic ionisation energy": 7.81, "adiabatic electron affinity": 0.74}}, {"species": "CO", "name": "carbon monoxide", "spins": {"CO": "singlet", "CO⁺": "doublet"}, "in_ωB97M-V_eV": {"adiabatic ionisation energy": 14.21}, "notes": ["No form of CO⁻ was found that holds its electron and lies less than 1 eV above CO, in ωB97X-D3(BJ) and without zero-point energy."]}], "thresholds": [{"bond dissociation energy at 0 K": "Rh(CO)(NO) → Rh(NO) + CO", "eV": {"ωB97M-V": 1.66, "PBE0-D3(BJ)": 2.06, "r²SCAN-D4": 2.37, "B2GP-PLYP-D3(BJ)": 1.83, "CCSD(T)": 1.86}, "agreement": "They agree on its sign, and span 0.71 eV (43% of ωB97M-V's).", "of_which_eV": {"zero-point": -0.11, "spin–orbit": 0.0}}, {"dissociative ionisation": "e⁻ + Rh(CO)(NO) → Rh(NO)⁺ + CO + 2 e⁻", "eV": {"ωB97M-V": 9.46, "PBE0-D3(BJ)": 9.96, "r²SCAN-D4": 10.42, "B2GP-PLYP-D3(BJ)": 10.13, "CCSD(T)": 10.03}, "agreement": "They agree on its sign, and span 0.96 eV (10% of ωB97M-V's).", "of_which_eV": {"zero-point": -0.08, "spin–orbit": 0.0}, "dissociation_energy_of_Rh(CO)(NO)⁺_into_these_in_ωB97M-V_eV": 1.36}, {"dissociative ionisation": "e⁻ + Rh(CO)(NO) → Rh(NO) + CO⁺ + 2 e⁻", "eV": {"ωB97M-V": 15.87, "PBE0-D3(BJ)": 16.04, "r²SCAN-D4": 16.2, "B2GP-PLYP-D3(BJ)": 15.86, "CCSD(T)": 15.86}, "agreement": "They agree on its sign, and span 0.34 eV (2% of ωB97M-V's).", "of_which_eV": {"zero-point": -0.1, "spin–orbit": 0.0}, "dissociation_energy_of_Rh(CO)(NO)⁺_into_these_in_ωB97M-V_eV": 7.77}, {"dissociative attachment": "e⁻ + Rh(CO)(NO) → Rh(NO)⁻ + CO", "eV": {"ωB97M-V": 0.92, "PBE0-D3(BJ)": 1.11, "r²SCAN-D4": 1.27, "B2GP-PLYP-D3(BJ)": 1.42, "CCSD(T)": 0.89}, "agreement": "They agree on its sign, and span 0.53 eV (58% of ωB97M-V's).", "of_which_eV": {"zero-point": -0.12, "spin–orbit": 0.0}, "dissociation_energy_of_Rh(CO)(NO)⁻_into_these_in_ωB97M-V_eV": 2.07}, {"ion pair": "e⁻ + Rh(CO)(NO) → Rh(NO)⁻ + CO⁺ + e⁻", "eV": {"ωB97M-V": 15.13, "PBE0-D3(BJ)": 15.09, "r²SCAN-D4": 15.1, "B2GP-PLYP-D3(BJ)": 15.44, "CCSD(T)": 14.89}, "agreement": "They agree on its sign, and span 0.55 eV (4% of ωB97M-V's).", "of_which_eV": {"zero-point": -0.11, "spin–orbit": 0.0}}]}, {"parts": [{"species": "Rh(CO)", "name": "carbonylrhodium", "spins": {"Rh(CO)": "doublet", "Rh(CO)⁺": "triplet", "Rh(CO)⁻": "singlet"}, "in_ωB97M-V_eV": {"adiabatic ionisation energy": 7.68, "adiabatic electron affinity": 0.85}}, {"species": "NO", "name": "nitric oxide", "spins": {"NO": "doublet", "NO⁺": "singlet", "NO⁻": "triplet"}, "in_ωB97M-V_eV": {"adiabatic ionisation energy": 9.35, "adiabatic electron affinity": 0.11}}], "thresholds": [{"bond dissociation energy at 0 K": "Rh(CO)(NO) → Rh(CO) + NO", "eV": {"ωB97M-V": 1.76, "PBE0-D3(BJ)": 2.3, "r²SCAN-D4": 2.9, "B2GP-PLYP-D3(BJ)": 2.79, "CCSD(T)": 2.51}, "agreement": "They agree on its sign, and span 1.14 eV (65% of ωB97M-V's).", "of_which_eV": {"zero-point": -0.09, "spin–orbit": -0.08}}, {"dissociative ionisation": "e⁻ + Rh(CO)(NO) → Rh(CO)⁺ + NO + 2 e⁻", "eV": {"ωB97M-V": 9.44, "PBE0-D3(BJ)": 10.09, "r²SCAN-D4": 10.85, "B2GP-PLYP-D3(BJ)": 10.76, "CCSD(T)": 10.37}, "agreement": "They agree on its sign, and span 1.41 eV (15% of ωB97M-V's).", "of_which_eV": {"zero-point": -0.09, "spin–orbit": -0.07}, "dissociation_energy_of_Rh(CO)(NO)⁺_into_these_in_ωB97M-V_eV": 1.34}, {"dissociative ionisation": "e⁻ + Rh(CO)(NO) → Rh(CO) + NO⁺ + 2 e⁻", "eV": {"ωB97M-V": 11.11, "PBE0-D3(BJ)": 11.87, "r²SCAN-D4": 12.49, "B2GP-PLYP-D3(BJ)": 12.12, "CCSD(T)": 11.72}, "agreement": "They agree on its sign, and span 1.38 eV (12% of ωB97M-V's).", "of_which_eV": {"zero-point": -0.06, "spin–orbit": -0.07}, "dissociation_energy_of_Rh(CO)(NO)⁺_into_these_in_ωB97M-V_eV": 3.01}, {"dissociative attachment": "e⁻ + Rh(CO)(NO) → Rh(CO)⁻ + NO", "eV": {"ωB97M-V": 0.91, "PBE0-D3(BJ)": 1.12, "r²SCAN-D4": 1.49, "B2GP-PLYP-D3(BJ)": 1.2, "CCSD(T)": 1.05}, "agreement": "They agree on its sign, and span 0.58 eV (64% of ωB97M-V's).", "of_which_eV": {"zero-point": -0.09, "spin–orbit": 0.0}, "dissociation_energy_of_Rh(CO)(NO)⁻_into_these_in_ωB97M-V_eV": 2.06}, {"dissociative attachment": "e⁻ + Rh(CO)(NO) → Rh(CO) + NO⁻", "eV": {"ωB97M-V": 1.65, "PBE0-D3(BJ)": 2.1, "r²SCAN-D4": 2.61, "B2GP-PLYP-D3(BJ)": 2.72, "CCSD(T)": 2.5}, "agreement": "They agree on its sign, and span 1.07 eV (65% of ωB97M-V's).", "of_which_eV": {"zero-point": -0.12, "spin–orbit": -0.07}, "dissociation_energy_of_Rh(CO)(NO)⁻_into_these_in_ωB97M-V_eV": 2.81}, {"ion pair": "e⁻ + Rh(CO)(NO) → Rh(CO)⁺ + NO⁻ + e⁻", "eV": {"ωB97M-V": 9.33, "PBE0-D3(BJ)": 9.89, "r²SCAN-D4": 10.55, "B2GP-PLYP-D3(BJ)": 10.7, "CCSD(T)": 10.37}, "agreement": "They agree on its sign, and span 1.37 eV (15% of ωB97M-V's).", "of_which_eV": {"zero-point": -0.12, "spin–orbit": -0.06}}]}], "notes": ["In ωB97M-V the lowest dissociative ionisation here is e⁻ + Rh(CO)(NO) → Rh(CO)⁺ + NO + 2 e⁻, at 9.44 eV. Another is lower in PBE0-D3(BJ), r²SCAN-D4, B2GP-PLYP-D3(BJ) and CCSD(T).", "In ωB97M-V the lowest dissociative attachment here is e⁻ + Rh(CO)(NO) → Rh(CO)⁻ + NO, at 0.91 eV. Another is lower in PBE0-D3(BJ), r²SCAN-D4 and CCSD(T)."]}, "structures": [{"species": "Rh(CO)(NO)", "spin": "singlet", "starts_relaxed": {"by the learned potential": 32, "by DFT": 5}, "in_ωB97X-D3(BJ)": {"parts": [{"part": "Rh", "count": 1, "Hirshfeld_charge_e": 0.2}, {"part": "CO", "count": 1, "distances_Å": {"Rh–C": 1.88}, "Hirshfeld_charge_e": -0.09}, {"part": "NO", "count": 1, "distances_Å": {"Rh–N": 1.735}, "Hirshfeld_charge_e": -0.11}], "angles_degrees": {"C–Rh–N": [112]}, "zero_point_energy_eV": 0.417, "harmonic_wavenumbers_cm⁻¹": "79 235 303 354 464 528 740 1874 2142", "atoms_Å": "Rh 0.000 0.000 0.000; C -1.441 -0.822 0.885; O -2.220 -1.496 1.371; N 1.136 -1.151 -0.628; O 1.391 -2.271 -0.734"}}, {"species": "Rh(CO)(NO)⁺", "spin": "doublet", "⟨S²⟩_in_ωB97M-V": 0.9, "spins_relaxed": ["doublet", "quartet"], "electronic_energies_of_other_low_spins_over_this_one_eV": {"quartet": {"ωB97M-V": 0.48, "PBE0-D3(BJ)": 0.74, "r²SCAN-D4": 1.14, "B2GP-PLYP-D3(BJ)": 0.34}}, "starts_relaxed": {"by the learned potential": 32, "by DFT": 13}, "in_ωB97X-D3(BJ)": {"parts": [{"part": "Rh", "count": 1, "Hirshfeld_charge_e": 0.62, "Hirshfeld_spin": 1.37}, {"part": "CO", "count": 1, "distances_Å": {"Rh–C": 1.988}, "Hirshfeld_charge_e": 0.16, "Hirshfeld_spin": 0.06}, {"part": "NO", "count": 1, "distances_Å": {"Rh–N": 1.865}, "Hirshfeld_charge_e": 0.22, "Hirshfeld_spin": -0.43}], "angles_degrees": {"C–Rh–N": [115]}, "zero_point_energy_eV": 0.394, "harmonic_wavenumbers_cm⁻¹": "65 177 274 309 343 354 510 2041 2287", "atoms_Å": "Rh 0.000 0.000 0.000; C -1.524 -0.863 0.941; O -2.353 -1.411 1.457; N 1.260 -1.190 -0.689; O 1.445 -2.296 -0.744"}}, {"species": "Rh(CO)(NO)⁻", "spin": "doublet", "⟨S²⟩_in_ωB97M-V": 0.96, "starts_relaxed": {"by the learned potential": 16, "by DFT": 7}, "in_ωB97X-D3(BJ)": {"parts": [{"part": "Rh", "count": 1, "Hirshfeld_charge_e": -0.16, "Hirshfeld_spin": -0.28}, {"part": "CO", "count": 1, "distances_Å": {"Rh–C": 1.815}, "Hirshfeld_charge_e": -0.39, "Hirshfeld_spin": 0.1}, {"part": "NO", "count": 1, "distances_Å": {"Rh–N": 1.844}, "Hirshfeld_charge_e": -0.45, "Hirshfeld_spin": 1.18}], "angles_degrees": {"C–Rh–N": [132]}, "zero_point_energy_eV": 0.366, "harmonic_wavenumbers_cm⁻¹": "56 124 282 366 399 489 541 1678 1963", "atoms_Å": "Rh 0.000 0.000 0.000; C -1.089 1.437 0.208; O -1.817 2.348 0.176; N 0.461 -1.010 -1.472; O 0.466 -1.359 -2.620"}}], "notes_on_the_results": {"doubts": ["ωB97M-V is 1.03 eV from CCSD(T) for e⁻ + Rh(CO)(NO) → Rh(CO)⁺ + NO⁻ + e⁻ (and over 0.35 eV for the vertical ionisation energy, the adiabatic ionisation energy and 5 more thresholds), so the main value is unsure.", "CCSD(T) is unsure, since its triples move it by 1.27 eV for e⁻ + Rh(CO)(NO) → Rh(CO)⁺ + NO + 2 e⁻ (and over 0.6 eV for the adiabatic ionisation energy and 4 more thresholds).", "The double hybrid lies 0.91 eV outside the other functionals' range for the adiabatic ionisation energy (and over 0.6 eV for the adiabatic electron affinity). Either side may be wrong, as where one determinant describes a species badly.", "In the reference determinant of CCSD(T), Rh(CO)(NO)⁺ is a mixture of spins (⟨S²⟩ is 1.24, against 0.75 for a pure doublet), which makes CCSD(T) and B2GP-PLYP-D3(BJ) less sure.", "In ωB97M-V, Rh(CO)(NO)⁻ is a mixture of spins (⟨S²⟩ is 0.96, against 0.75 for a pure doublet), and no energy is corrected for that.", "In the reference determinant of CCSD(T), Rh(NO)⁺ is a mixture of spins (⟨S²⟩ is 0.92, against 0.75 for a pure doublet), which makes CCSD(T) less sure.", "In the reference determinant of B2GP-PLYP-D3(BJ), Rh(NO)⁻ is a mixture of spins (⟨S²⟩ is 1.03, against 0.75 for a pure doublet), which makes B2GP-PLYP-D3(BJ) less sure.", "In the reference determinant of CCSD(T), Rh(CO)(NO)⁺ at the neutral's structure is a mixture of spins (⟨S²⟩ is 1.00, against 0.75 for a pure doublet), which makes CCSD(T) less sure.", "In the reference determinant of B2GP-PLYP-D3(BJ), Rh(CO)(NO)⁻ at the neutral's structure is a mixture of spins (⟨S²⟩ is 1.15, against 0.75 for a pure doublet), which makes B2GP-PLYP-D3(BJ) less sure.", "In ωB97M-V, Rh(CO)(NO) at the anion's structure is a mixture of spins (⟨S²⟩ is 0.42, against 0.00 for a pure singlet), and no energy is corrected for that.", "In B2GP-PLYP-D3(BJ) the adiabatic ionisation energy is above the vertical one, by up to 0.41 eV in electronic energy, which a method's own lowest structures and states couldn't give. These are single points on ωB97X-D3(BJ)'s, so at least one of the two values is poor there."]}, "run_times": ["search over shapes, conformers and spins, with the learned potential OrbMol-v2, 3 runs (3 to 5 atoms): 13 to 25 s each on 4 vCPUs (AMD EPYC).", "ωB97X-D3(BJ) relaxations of a neutral species, with its vibrations, and its single points in four functionals and with spin–orbit coupling, and its ions at that structure, its Hartree–Fock orbitals and its dipole in small fields, in PySCF, 5 runs (2 to 5 atoms): 21 to 759 s each on 4 vCPUs (AMD EPYC).", "CCSD(T) in a quadruple-zeta basis, in PySCF, 6 runs (5 atoms): 157 to 1,103 s each on 16 vCPUs (AMD EPYC, Intel Xeon).", "search over the ions' shapes, conformers and spins, with the learned potential OrbMol-v2, 3 runs (3 to 5 atoms): 17 to 32 s each on 4 vCPUs (AMD EPYC).", "ωB97X-D3(BJ) relaxations of a cation, with its vibrations, and its single points in four functionals and with spin–orbit coupling, in PySCF, 5 runs (2 to 5 atoms): 20 to 1,330 s each on 4 vCPUs (AMD EPYC).", "ωB97X-D3(BJ) relaxations of an anion, with its vibrations, and its single points in four functionals and with spin–orbit coupling, in PySCF, 4 runs (2 to 5 atoms): 55 to 1,491 s each on 4 vCPUs (AMD EPYC).", "CCSD(T) in a quadruple-zeta basis, in PySCF, 12 runs (3 atoms): 57 to 406 s each on 8 vCPUs (AMD EPYC, Intel Xeon).", "CCSD(T) in a quadruple-zeta basis, in PySCF, 5 runs (2 atoms): 7 to 22 s each on 4 vCPUs (AMD EPYC).", "ωB97X-D3(BJ) relaxations of an anion, in PySCF (2 atoms): 14 s on 4 vCPUs (AMD EPYC).", "a repeat of a neutral's Hartree–Fock orbitals, in PySCF (5 atoms): 10 s on 16 vCPUs (AMD EPYC).", "a repeat of two charges' ωB97M-V single points, for the orbital between them, in PySCF (5 atoms): 65 s on 4 vCPUs (AMD EPYC)."]}